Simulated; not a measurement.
{"formula": "HfTiSe4", "space_group": "P2/m", "property": "orbital make-up of the electronic states", "method": {"name": "r²SCAN+rVV10, with Löwdin's projections of the states", "program": "our DFT code", "known_error": "In our tests on 61 crystals, our DFT code and VASP agreed within 0.05 eV on a centre and 1 point on a share nine times in ten, but another choice of orbitals often changes a share by 10 to 60% of itself, and typically moves a centre by 0.1 eV, or by 0.3 for an early metal's d and 0.7 for a metal's p."}, "notes": ["Our DFT code projects the states on free atoms' orbitals, made orthogonal by Löwdin's method, and our own script averages over energy, so counts and shares are approximate.", "A shell's centre is the mean energy of the middle 80% of its filled states, over all its element's atoms, and its marks are the means around their 10% and 90% points. Its count includes its share of the bonds, so a formally empty shell has one too.", "Energies are from the valence-band top, and states are counted down to −17 eV. A shell may have gaps between its marks, so its centre is a mean and needn't be a level. Weight in a distant band can pull a mark far out, and the centre too.", "The shares of the highest filled and the lowest empty state are means over any states that are degenerate with them. Those within 0.3 eV can differ, since a flatter band nearby can outweigh that state.", "The rest of the states lies in shells that aren't named, such as most elements' outer s, or in no orbital, as between the atoms. Most metals' empty p shells aren't projected on, so their neighbours' counts and shares take in part of that weight.", "These states are calculated without spin–orbit coupling, which would split Hf 5d and Se 4p, and could mix or swap the make-up of the band edges."], "caution": "The crystal's structure or ground state is in some doubt; see the notes after the results.", "structure": {"cell": {"a": 6.129, "b": 3.657, "c": 6.335, "beta": 90.04}, "sites": [["Hf", "1a", 0, 0, 0], ["Ti", "1f", 0, 0.5, 0.5], ["Se", "2m", 0.2472, 0, 0.3429], ["Se", "2n", 0.2543, 0.5, 0.8241]], "relaxed_in": "r²SCAN+rVV10", "starting_structure": "a calculated one from the Materials Project"}, "values": {"filled_shells": {"Hf 5d": {"electrons_per_atom": 2.7, "centre_eV": null, "lower_mark_eV": null, "upper_mark_eV": -1.8}, "Ti 3d": {"electrons_per_atom": 2.6, "centre_eV": -3.0, "lower_mark_eV": null, "upper_mark_eV": -1.6}, "Se 4p": {"electrons_per_atom": 4.5, "centre_eV": -2.93, "lower_mark_eV": -4.7, "upper_mark_eV": -1.3}}, "shares_within_0.3_eV_of_the_valence_band_top_percent": {"Se 4p": 91, "Ti 3d": 5, "Hf 5d": 2, "the rest": 2}, "shares_within_0.3_eV_of_the_conduction_band_bottom_percent": {"Ti 3d": 67, "Hf 5d": 14, "Se 4p": 14, "the rest": 5}, "shares_of_the_highest_filled_state_percent": {"Se 4p": 98, "the rest": 2}, "shares_of_the_lowest_empty_state_percent": {"Ti 3d": 63, "Hf 5d": 21, "Se 4p": 12, "the rest": 4}}, "ground_state": {"method": "r²SCAN+rVV10", "program": "our DFT code", "energy_above_hull_meV_per_atom": 15, "magnetic_order": "none"}, "notes_on_the_results": {"notes": ["Part of Hf 5d lies far down, among the s bands, which pull its lower mark down to −11.3 eV, and can pull its centre too, which comes out at −3.91 eV, so neither is given as a value.", "Part of Ti 3d lies far down, among the s bands, which pull its lower mark down to −6.9 eV, so that isn't given as a value.", "The remaining notes are on the crystal's structure and ground state.", "In r²SCAN+rVV10, a gap as narrow as this crystal's is often half the real one, or less."]}, "run_times": {"this_property": ["Our DFT code, r²SCAN+rVV10 single point with density of states (6 atoms, 360 k-points, 1,215-point k-mesh for the density of states): 23 s on 16 vCPUs (AMD EPYC)."]}}